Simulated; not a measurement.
{"formula": "Rb3AcPu2S6", "space_group": "C2/m", "property": "magnetic ground state among collinear orders", "method": {"name": "r²SCAN+rVV10", "program": "dft", "known_error": "On compounds of Ce, Yb and the actinides in our tests, it told rightly whether a magnet has a net moment or is an antiferromagnet in 29 of 41, and gave moments to 30 of 43 that have no magnetic order."}, "notes": ["The moments are spins alone, and a site's is that within a sphere whose radius is about 0.4 of its atom's shortest bond.", "A label such as S1 counts that element's sites, in the structure's order.", "The values with spin–orbit coupling rest on a further run, with no atom moved and the spins started along c. All the others leave it out. A small change in an actinide's spin doesn't show that the coupling matters little.", "A partly filled 5f shell has several states in r²SCAN, and a calculation can end in one that is up to 0.1 eV per atom above the lowest, with another gap and another ranking of the magnetic orders.", "The moments on plutonium are the spins alone, without the orbital moment, which opposes the spin and is usually as large or larger. The real moments on plutonium, and their order, may be quite different, or they may vanish. With five 5f electrons plutonium's real moment is about 1 μB at most, and with six it is zero, so a larger spin here doesn't mean a larger real moment.", "r²SCAN puts the filled 5f levels of plutonium too high and the empty ones too low, so the real gap may be much wider than r²SCAN's."], "caution": "Some of these results are doubtful; see the notes after them.", "values": {"magnetic_order": "ferromagnetic", "kind_of_order_is_decided_in_this_method": false, "net_moment_μB_per_formula_unit": 10.0, "magnetisation_T": 0.33, "site_moments_μB": {"Pu": 4.76, "S1": -0.04, "S2": -0.04}, "with_spin_orbit": {"sizes_of_spin_moments_μB": {"Pu": 4.59}, "net_spin_moment_μB_per_formula_unit": 9.71}, "without_it_on_the_same_k_points": {"sizes_of_spin_moments_μB": {"Pu": 4.76}, "net_spin_moment_μB_per_formula_unit": 10.0}}, "structure": {"cell": {"a": 7.398, "b": 12.727, "c": 7.981, "beta": 108.01}, "sites": [["Rb", "2a", 0, 0, 0], ["Rb", "4g", 0, 0.3355, 0], ["Ac", "2d", 0, 0.5, 0.5], ["Pu", "4h", 0, 0.1668, 0.5], ["S", "4i", 0.2187, 0, 0.6985], ["S", "8j", 0.2403, 0.3257, 0.6994]], "relaxed_in": "r²SCAN+rVV10", "starting_structure": "a calculated one from the Alexandria database"}, "ground_state": {"method": "r²SCAN+rVV10", "program": "dft", "energy_above_hull_meV_per_atom": 8}, "notes_on_the_results": {"notes": ["By their coarse meshes of k-points, the list's energies can be several meV off.", "The magnetic order is undecided, since the lowest states are too close to rank with confidence. One of them has opposed spins and no net moment, and the values are for another.", "This is the lowest state found from ten collinear starts. The list's distances and energies, per Pu, are from rougher runs with fewer k-points, on the structure relaxed from parallel spins. The gap depends on the order: in r²SCAN+rVV10 and on the same k-points, another state, with opposed spins and no net moment, has a gap that is 0.19 eV wider. The list leaves out further states, from +1.1 up."]}}